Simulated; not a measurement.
{"series": "Loss of H from MCp2H2 as a radical, in the gas", "what_changes": "the central atom, M", "about": "These values are gathered from the members' own records, and the series may have further members that aren't given here. A pair of members is compared in the methods that have both. The methods disagree on it if two put it in opposite orders, each by more than any stated margin, and it's otherwise too close to tell if one is within that margin. Signs are counted likewise. A percentage is null where the mean size is within the margin. Agreement between methods doesn't show that they're right.", "quantities": [{"quantity": "the reaction's enthalpy at 298 K, in kJ/mol", "methods_and_checks": ["Single points, in Gaussian bases, on PBE0-D3(BJ) structures, with shared vibrational and spin–orbit terms. CCSD(T) is in a triple-zeta basis, with MP2's correction to quadruple zeta. A member may never have been made. The check that follows covers only the members that are marked as within it. On 30 measured transition metals' bond enthalpies (nearly all to F, Cl or methyl, and none of them to Zr or Hf), ωB97M-V is off by a mean of 18 kJ/mol (4.8%), and passes the marks that were set beforehand."], "members": [{"member": "TiCp2H2", "ωB97M-V": 213.9, "PBE0-D3(BJ)": 210.4, "r²SCAN-D4": 228.9, "ωB97M(2)": 232.7, "CCSD(T)": 238.7}, {"member": "ZrCp2H2", "ωB97M-V": 288.2, "PBE0-D3(BJ)": 276.4, "r²SCAN-D4": 281.4, "ωB97M(2)": 289.6, "CCSD(T)": 291.4}, {"member": "HfCp2H2", "ωB97M-V": 312.0, "PBE0-D3(BJ)": 297.3, "r²SCAN-D4": 301.5, "ωB97M(2)": 312.6, "CCSD(T)": 311.3}, {"member": "MoCp2H2", "ωB97M-V": 275.5, "PBE0-D3(BJ)": 269.0, "r²SCAN-D4": 276.2, "ωB97M(2)": 290.4, "CCSD(T)": 288.7}, {"member": "WCp2H2", "ωB97M-V": 304.9, "PBE0-D3(BJ)": 299.1, "r²SCAN-D4": 303.9, "ωB97M(2)": 318.4, "CCSD(T)": 312.8}], "agreement": {"margin": 4.0, "all methods": {"on_each_member's_sign": {"agree": 5, "disagree": 0}, "on_each_pair's_order": {"agree": 8, "disagree": 1, "too_close_to_tell": 1}}, "PBE0-D3(BJ) against ωB97M-V": {"on_each_member's_sign": {"agree": 5, "disagree": 0}, "on_each_pair's_order": {"agree": 9, "disagree": 0, "too_close_to_tell": 1}, "mean_difference": -8.46, "mean_absolute_difference_as_percent_of_the_mean_size": 3.0, "mean_absolute_difference_in_changes_between_members_as_percent_of_their_mean_size": 12.6}, "r²SCAN-D4 against ωB97M-V": {"on_each_member's_sign": {"agree": 5, "disagree": 0}, "on_each_pair's_order": {"agree": 9, "disagree": 0, "too_close_to_tell": 1}, "mean_difference": -0.52, "mean_absolute_difference_as_percent_of_the_mean_size": 2.4, "mean_absolute_difference_in_changes_between_members_as_percent_of_their_mean_size": 25.9}, "ωB97M(2) against ωB97M-V": {"on_each_member's_sign": {"agree": 5, "disagree": 0}, "on_each_pair's_order": {"agree": 8, "disagree": 1, "too_close_to_tell": 1}, "mean_difference": 9.84, "mean_absolute_difference_as_percent_of_the_mean_size": 3.5, "mean_absolute_difference_in_changes_between_members_as_percent_of_their_mean_size": 22.1}, "CCSD(T) against ωB97M-V": {"on_each_member's_sign": {"agree": 5, "disagree": 0}, "on_each_pair's_order": {"agree": 8, "disagree": 0, "too_close_to_tell": 2}, "mean_difference": 9.68, "mean_absolute_difference_as_percent_of_the_mean_size": 3.6, "mean_absolute_difference_in_changes_between_members_as_percent_of_their_mean_size": 27.0}}}, {"quantity": "the length of the bond that breaks, in Å", "methods_and_checks": ["Relaxed in PBE0-D3(BJ), in the DFT code. On 33 measured gas-phase bond lengths, PBE0-D3(BJ) is off by a mean of 0.009 Å (0.5%), and passes the marks that were set beforehand."], "members": [{"member": "TiCp2H2", "PBE0-D3(BJ)": 1.702}, {"member": "ZrCp2H2", "PBE0-D3(BJ)": 1.861}, {"member": "HfCp2H2", "PBE0-D3(BJ)": 1.843}, {"member": "MoCp2H2", "PBE0-D3(BJ)": 1.675}, {"member": "WCp2H2", "PBE0-D3(BJ)": 1.693}]}]}